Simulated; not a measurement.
{"material": "amorphous MgSiO₃ on monolayer MoS₂", "family": "amorphous insulators on monolayer channels", "design": {"channel": "MoS2", "host": "Si", "guest": "Mg", "share": 0.5, "nitrogen": 0}, "what": "one periodic stack of amorphous MgSiO₃ and monolayer MoS₂, with two interfaces", "formula": "Mg27Mo12H8O85S24Si27", "method": "A stack is periodic, with one perfect trigonal prismatic sheet of 12 formula units between the two faces of a film of the insulator. The film was melted and quenched alone by the learned potential PET-MAD, with every mass set to 25 u, and four hydrogens on each face, which extra anions balance (two H₂O in an oxide). Restraints kept it within 21 Å, the anions apart, and each hydrogen on an anion near its face. That potential, with D3's dispersion, laid the sheet on the film and set the stack's height. Then r²SCAN+rVV10 relaxed its atoms for up to about eight steps at Γ, and r²SCAN at one other k-point lined up the sheet and the film's middle by the potentials at their atoms. The insulator's edges are medians over 6 cells of the glass alone, which PET-MAD quenched and r²SCAN relaxed. They are from PBE0 with 1/ε∞ of exact exchange, in one snapshot of PET-MAD's zero-point and 300 K vibrations. The sheet is cut from the 2H crystal, as r²SCAN+rVV10 relaxes that. Its edges are the free sheet's in HSE06, each moved as spin–orbit coupling moves r²SCAN's. The code is our DFT code, but for the crystal, the spin–orbit shifts and the glass's ε∞, which are VASP's.", "check_against_measurements": {"summary": "This method failed its check, against 20 barriers for holes by photoemission on MoS₂ and WS₂ of one or more layers. A change of insulator was 1.31 eV off (root mean square), where 0.5 was allowed and predicting no change gives 1.28. The values were 1.0 eV off, and the worst, one each of TiO₂ and ZnO, 2.5 eV. Three changes of channel on silica were 0.95 eV off, against 0.57. Six conduction edges by internal photoemission were from 0.4 eV too low to 1.4 eV too high. These figures are from before hydrogen was tethered to the anions in the melt. The channel's gap, which the barrier for electrons subtracts, is unchecked, as are the density, the permittivity and the bonds.", "properties": {}}, "caveats": ["The barriers rest on the dipoles of the film's faces, which the potential and the assumed amount of hydrogen set, and the standard errors leave that out. The potential feels no long-range field, and nothing keeps a film unpolarised. So a stack's barriers are for the film's middle, between faces whose own can differ by 2 eV. An insulator that is grown on a sheet may meet it quite differently, and its screening of the sheet's gap isn't included.", "A stack has a gap if r²SCAN gives it over 0.3 eV at its one k-point. The others are averaged in, and the mean is unsound if they are the majority.", "By our own rule, a cell is partly crystallised if its cations' strongest Bragg peak is over half a perfect crystal's. Glassy ones have 0.15 to 0.4 of it, and some lie between.", "The hybrid's gaps of these glasses can miss those of real films by about 2 eV either way. Silica's is 9.9 eV against a measured 8.9 (Afanas'ev and Stesmans, 2000).", "The quick quench leaves defects in some films, such as molecules of water, or silicon with under four anions."], "against_photoemission": "This very pair wasn't compared. In the check's SiO₂ on monolayer MoS₂, the insulator's conduction edge over the channel's valence edge is 1.41 eV above one group's measured value. In the check's SiO₂ on multilayer MoS₂, the insulator's conduction edge over the channel's valence edge is 0.97 eV above one group's measured value. This design may miss by another amount.", "this_stack": {"electron_barrier_ev": 2.967, "hole_barrier_ev": 2.805, "r2scan_gap_at_one_k_point_ev": 1.842}, "mean_of_all_stacks": {"electron_barrier_ev": 2.913, "hole_barrier_ev": 2.859, "percent_with_a_gap": 100.0}, "partly_crystallised": false, "strongest_bragg_peak_of_the_cations": 0.256, "closest_pair_across_without_hydrogen": {"atoms": "S–O", "angstrom": 2.78}, "hydrogens_on_no_anion": 0, "oxygens_with_two_or_more_hydrogens": 0, "silicons_with_under_four_anions": 0, "quench_ps": 14.4, "structure_from_learned_potential": {"lattice_angstrom": [[11.0, 0.0, 0.0], [-5.5, 9.526, 0.0], [0.0, 0.0, 26.127]], "sites_fractional": [["Mo", 0.205, 0.6859, 0.0677], ["S", 0.8712, 0.3521, 0.0081], ["S", 0.8718, 0.3544, 0.1272], ["Mo", 0.3715, 0.0207, 0.0684], ["S", 0.0392, 0.689, 0.0091], ["S", 0.0364, 0.6844, 0.1266], ["Mo", 0.205, 0.1868, 0.0692], ["S", 0.8698, 0.8528, 0.0105], ["S", 0.8708, 0.854, 0.1294], ["Mo", 0.3712, 0.5186, 0.0683], ["S", 0.0388, 0.1852, 0.0096], ["S", 0.0384, 0.1883, 0.1284], ["Mo", 0.5374, 0.8526, 0.0683], ["S", 0.205, 0.5185, 0.0083], ["S", 0.2039, 0.518, 0.1265], ["Mo", 0.5373, 0.3533, 0.0687], ["S", 0.2044, 0.0205, 0.0096], ["S", 0.2055, 0.0203, 0.1286], ["Mo", 0.7031, 0.6859, 0.0696], ["S", 0.3706, 0.3518, 0.0091], ["S", 0.3715, 0.3536, 0.1284], ["Mo", 0.8713, 0.0208, 0.0694], ["S", 0.5383, 0.6859, 0.0093], ["S", 0.5356, 0.6858, 0.1282], ["Mo", 0.704, 0.1871, 0.0682], ["S", 0.3718, 0.8538, 0.0085], ["S", 0.3716, 0.8539, 0.127], ["Mo", 0.8704, 0.5195, 0.0675], ["S", 0.5374, 0.1874, 0.009], ["S", 0.5379, 0.1874, 0.128], ["Mo", 0.0381, 0.8539, 0.0693], ["S", 0.7031, 0.521, 0.0091], ["S", 0.7051, 0.5194, 0.128], ["Mo", 0.0378, 0.3521, 0.0679], ["S", 0.7046, 0.0198, 0.0093], ["S", 0.7031, 0.0209, 0.1281], ["Si", 0.3106, 0.9775, 0.4159], ["O", 0.3737, 0.7785, 0.5092], ["O", 0.6067, 0.0368, 0.3169], ["Si", 0.9871, 0.3224, 0.7823], ["Mg", 0.1731, 0.9995, 0.309], ["O", 0.4688, 0.2139, 0.8246], ["O", 0.3338, 0.1058, 0.7355], ["O", 0.0697, 0.0129, 0.5717], ["O", 0.6923, 0.1592, 0.5013], ["Mg", 0.8372, 0.2157, 0.8794], ["O", 0.4962, 0.7523, 0.3323], ["O", 0.6586, 0.9908, 0.737], ["O", 0.314, 0.2744, 0.4393], ["Mg", 0.4169, 0.8831, 0.3203], ["O", 0.9812, 0.9602, 0.4725], ["Si", 0.9978, 0.4825, 0.4437], ["Mg", 0.2211, 0.358, 0.5615], ["O", 0.4956, 0.3684, 0.7416], ["O", 0.2256, 0.5963, 0.3317], ["Mg", 0.1351, 0.7154, 0.3535], ["Mg", 0.769, 0.9037, 0.4491], ["O", 0.0556, 0.3028, 0.2866], ["O", 0.7963, 0.1635, 0.6169], ["O", 0.0424, 0.8236, 0.2299], ["Si", 0.2285, 0.6589, 0.5344], ["O", 0.6094, 0.6372, 0.5877], ["O", 0.449, 0.7024, 0.6502], ["O", 0.0885, 0.2202, 0.5112], ["O", 0.9986, 0.032, 0.2878], ["O", 0.9407, 0.4162, 0.6603], ["O", 0.3271, 0.2707, 0.6547], ["Si", 0.4151, 0.3272, 0.4889], ["Mg", 0.4363, 0.8015, 0.4394], ["O", 0.3459, 0.263, 0.545], ["O", 0.5969, 0.7369, 0.4703], ["O", 0.812, 0.3249, 0.3123], ["Si", 0.0306, 0.5333, 0.7016], ["O", 0.3934, 0.0244, 0.8986], ["Si", 0.9604, 0.888, 0.7826], ["O", 0.696, 0.2132, 0.3982], ["Si", 0.365, 0.5972, 0.3474], ["Si", 0.7378, 0.1766, 0.3404], ["O", 0.5468, 0.0269, 0.8179], ["O", 0.2065, 0.9559, 0.65], ["O", 0.0388, 0.9306, 0.9035], ["O", 0.8638, 0.6905, 0.6244], ["Mg", 0.1329, 0.2646, 0.4359], ["Si", 0.7079, 0.5699, 0.6069], ["O", 0.1127, 0.194, 0.3681], ["Si", 0.1195, 0.7442, 0.2517], ["O", 0.4461, 0.7136, 0.7503], ["Si", 0.5225, 0.1289, 0.8618], ["O", 0.6202, 0.4519, 0.2716], ["O", 0.3777, 0.6015, 0.4133], ["Si", 0.4555, 0.3992, 0.6851], ["O", 0.9084, 0.6245, 0.9007], ["Mg", 0.1686, 0.3022, 0.6847], ["O", 0.3217, 0.8456, 0.3907], ["O", 0.0369, 0.8335, 0.3508], ["O", 0.2399, 0.8534, 0.2918], ["Si", 0.3619, 0.6262, 0.7007], ["Mg", 0.6969, 0.3331, 0.5204], ["O", 0.4397, 0.4912, 0.494], ["O", 0.8073, 0.7899, 0.7602], ["Mg", 0.0308, 0.4468, 0.316], ["O", 0.7344, 0.4747, 0.5684], ["O", 0.1769, 0.9006, 0.4555], ["O", 0.5982, 0.853, 0.5801], ["O", 0.0652, 0.2715, 0.7462], ["O", 0.5831, 0.5375, 0.4045], ["Si", 0.0144, 0.8283, 0.4725], ["O", 0.309, 0.1938, 0.2866], ["O", 0.2543, 0.8472, 0.7423], ["O", 0.8416, 0.0325, 0.5216], ["O", 0.8956, 0.7154, 0.4331], ["O", 0.2117, 0.7031, 0.2134], ["Mg", 0.3963, 0.8391, 0.7862], ["O", 0.7959, 0.842, 0.3784], ["Mg", 0.9114, 0.2427, 0.5052], ["O", 0.033, 0.3512, 0.8446], ["O", 0.0829, 0.3016, 0.6203], ["O", 0.98, 0.0172, 0.8181], ["O", 0.9922, 0.6537, 0.7115], ["O", 0.8201, 0.2115, 0.7972], ["Mg", 0.0924, 0.6945, 0.7832], ["Si", 0.6049, 0.7604, 0.6252], ["Mg", 0.5995, 0.569, 0.3234], ["O", 0.7176, 0.781, 0.2713], ["Si", 0.2199, 0.9538, 0.7119], ["Si", 0.9251, 0.9782, 0.8785], ["O", 0.974, 0.752, 0.5258], ["O", 0.0624, 0.928, 0.7326], ["Mg", 0.8029, 0.4881, 0.2923], ["Mg", 0.0596, 0.8194, 0.5947], ["Si", 0.6651, 0.1102, 0.7702], ["O", 0.9368, 0.3785, 0.5589], ["Mg", 0.947, 0.5638, 0.5426], ["O", 0.0052, 0.5401, 0.3875], ["O", 0.1138, 0.5911, 0.4854], ["O", 0.3915, 0.4721, 0.3308], ["O", 0.5664, 0.3447, 0.4762], ["O", 0.8871, 0.0836, 0.9028], ["Si", 0.9994, 0.0531, 0.5255], ["O", 0.7172, 0.7995, 0.6695], ["Si", 0.6181, 0.1006, 0.4446], ["Mg", 0.9092, 0.8793, 0.2419], ["O", 0.3631, 0.477, 0.6999], ["Mg", 0.6986, 0.9034, 0.3292], ["O", 0.7882, 0.6025, 0.3474], ["Mg", 0.6959, 0.0403, 0.5632], ["O", 0.9956, 0.7826, 0.8197], ["Mg", 0.4837, 0.6815, 0.5356], ["Mg", 0.319, 0.2639, 0.3584], ["O", 0.8516, 0.4556, 0.4719], ["Si", 0.9371, 0.3098, 0.6147], ["O", 0.2777, 0.5509, 0.5556], ["O", 0.6119, 0.2098, 0.7446], ["Mg", 0.7269, 0.4914, 0.4257], ["Mg", 0.2616, 0.1243, 0.6025], ["O", 0.4538, 0.0554, 0.451], ["O", 0.0081, 0.5997, 0.2815], ["O", 0.1979, 0.5823, 0.6955], ["O", 0.8045, 0.805, 0.8746], ["Si", 0.9344, 0.7716, 0.8793], ["O", 0.6068, 0.4819, 0.657], ["O", 0.1417, 0.6947, 0.5759], ["O", 0.6681, 0.2176, 0.8895], ["O", 0.2389, 0.7198, 0.8304], ["Si", 0.0117, 0.1662, 0.319], ["O", 0.9998, 0.47, 0.7622], ["Si", 0.8811, 0.7577, 0.3726], ["Si", 0.5052, 0.5875, 0.4422], ["Mg", 0.6566, 0.8205, 0.7368], ["O", 0.3046, 0.0731, 0.3721], ["Si", 0.4763, 0.2224, 0.7624], ["O", 0.6312, 0.9654, 0.4302], ["O", 0.0035, 0.3384, 0.4428], ["O", 0.8488, 0.1138, 0.3446], ["Mg", 0.8672, 0.742, 0.6941], ["H", 0.6424, 0.7465, 0.2467], ["H", 0.1718, 0.6055, 0.2051], ["H", 0.2779, 0.2398, 0.2631], ["H", 0.5386, 0.3646, 0.2623], ["H", 0.2345, 0.6927, 0.8654], ["H", 0.8464, 0.5816, 0.9297], ["H", 0.3017, 0.0137, 0.8935], ["H", 0.1247, 0.3692, 0.8543]]}, "structure_after_r2scan": {"lattice_angstrom": [[11.0, 0.0, 0.0], [-5.5, 9.526, 0.0], [0.0, 0.0, 26.127]], "sites_fractional": [["Mo", 0.2344, 0.7166, 0.0683], ["S", 0.8993, 0.3813, 0.0084], ["S", 0.9013, 0.385, 0.1283], ["Mo", 0.4, 0.0499, 0.0695], ["S", 0.0694, 0.7199, 0.009], ["S", 0.0664, 0.7159, 0.1264], ["Mo", 0.2335, 0.2165, 0.0695], ["S", 0.8988, 0.8838, 0.0104], ["S", 0.8994, 0.884, 0.1299], ["Mo", 0.4006, 0.549, 0.0686], ["S", 0.0669, 0.2153, 0.0095], ["S", 0.067, 0.2179, 0.1292], ["Mo", 0.5667, 0.8835, 0.0695], ["S", 0.2342, 0.5493, 0.0085], ["S", 0.2339, 0.5486, 0.1273], ["Mo", 0.5667, 0.3827, 0.0693], ["S", 0.2338, 0.0504, 0.0099], ["S", 0.233, 0.0495, 0.1295], ["Mo", 0.733, 0.7166, 0.0696], ["S", 0.3999, 0.3817, 0.0092], ["S", 0.4005, 0.3833, 0.1292], ["Mo", 0.8994, 0.0509, 0.0697], ["S", 0.5676, 0.7174, 0.0095], ["S", 0.5657, 0.7156, 0.1292], ["Mo", 0.7328, 0.2167, 0.0693], ["S", 0.4017, 0.8846, 0.0093], ["S", 0.3991, 0.8821, 0.1289], ["Mo", 0.9005, 0.5502, 0.0677], ["S", 0.5658, 0.2159, 0.0098], ["S", 0.5666, 0.2167, 0.1294], ["Mo", 0.0666, 0.8842, 0.0693], ["S", 0.7322, 0.5504, 0.009], ["S", 0.7351, 0.5496, 0.1287], ["Mo", 0.0669, 0.3827, 0.0684], ["S", 0.7326, 0.0501, 0.0098], ["S", 0.7326, 0.0506, 0.1295], ["Si", 0.3022, 0.9686, 0.4158], ["O", 0.3647, 0.7698, 0.5089], ["O", 0.5985, 0.0296, 0.3162], ["Si", 0.9722, 0.3074, 0.7804], ["Mg", 0.1676, 0.9955, 0.3102], ["O", 0.4682, 0.2197, 0.8252], ["O", 0.3239, 0.1001, 0.7377], ["O", 0.0615, 0.003, 0.5716], ["O", 0.6836, 0.1491, 0.5007], ["Mg", 0.835, 0.2118, 0.8798], ["O", 0.4873, 0.7455, 0.3325], ["O", 0.6144, 0.9565, 0.7461], ["O", 0.3054, 0.2659, 0.4388], ["Mg", 0.4081, 0.8766, 0.32], ["O", 0.9718, 0.9504, 0.4725], ["Si", 0.9895, 0.4727, 0.4431], ["Mg", 0.2116, 0.3475, 0.5613], ["O", 0.492, 0.3617, 0.7395], ["O", 0.2171, 0.5879, 0.3303], ["Mg", 0.1251, 0.7067, 0.3531], ["Mg", 0.7592, 0.8945, 0.4489], ["O", 0.0468, 0.2955, 0.2848], ["O", 0.7852, 0.1533, 0.6186], ["O", 0.0317, 0.81, 0.227], ["Si", 0.2198, 0.6486, 0.5339], ["O", 0.6067, 0.6346, 0.5865], ["O", 0.4383, 0.6837, 0.6506], ["O", 0.0789, 0.2099, 0.5108], ["O", 0.9925, 0.0248, 0.2872], ["O", 0.9312, 0.4107, 0.6579], ["O", 0.3173, 0.2536, 0.6537], ["Si", 0.4076, 0.318, 0.4881], ["Mg", 0.4276, 0.7919, 0.4389], ["O", 0.3382, 0.2523, 0.544], ["O", 0.5855, 0.728, 0.4694], ["O", 0.8032, 0.3173, 0.3116], ["Si", 0.0195, 0.5227, 0.7008], ["O", 0.3917, 0.0451, 0.9039], ["Si", 0.9573, 0.8834, 0.7819], ["O", 0.6869, 0.2049, 0.3977], ["Si", 0.3564, 0.5891, 0.3468], ["Si", 0.7297, 0.1691, 0.3399], ["O", 0.5337, 0.0244, 0.8237], ["O", 0.2024, 0.9483, 0.6495], ["O", 0.0536, 0.9402, 0.9013], ["O", 0.8555, 0.6804, 0.6249], ["Mg", 0.1235, 0.2532, 0.4351], ["Si", 0.7, 0.5621, 0.6061], ["O", 0.1068, 0.1887, 0.3665], ["Si", 0.1106, 0.735, 0.2511], ["O", 0.4328, 0.6872, 0.7509], ["Si", 0.5196, 0.1367, 0.8646], ["O", 0.6122, 0.4445, 0.2703], ["O", 0.3674, 0.5904, 0.4126], ["Si", 0.4437, 0.3852, 0.6833], ["O", 0.9385, 0.6363, 0.9011], ["Mg", 0.1536, 0.2782, 0.6836], ["O", 0.3124, 0.8364, 0.3903], ["O", 0.0292, 0.8277, 0.3508], ["O", 0.2303, 0.8462, 0.291], ["Si", 0.3484, 0.6063, 0.7006], ["Mg", 0.6888, 0.3237, 0.5199], ["O", 0.4337, 0.482, 0.4937], ["O", 0.803, 0.7825, 0.7609], ["Mg", 0.021, 0.437, 0.3165], ["O", 0.7264, 0.4668, 0.5674], ["O", 0.1679, 0.8919, 0.4551], ["O", 0.5842, 0.8446, 0.5819], ["O", 0.0469, 0.2535, 0.7437], ["O", 0.5746, 0.5283, 0.4037], ["Si", 0.0055, 0.8187, 0.4723], ["O", 0.3045, 0.1884, 0.2866], ["O", 0.2533, 0.8434, 0.7409], ["O", 0.8319, 0.0214, 0.5224], ["O", 0.8863, 0.7064, 0.4326], ["O", 0.1992, 0.6886, 0.2125], ["Mg", 0.3992, 0.8313, 0.7823], ["O", 0.7881, 0.8355, 0.3782], ["Mg", 0.9017, 0.2316, 0.504], ["O", 0.0218, 0.3455, 0.842], ["O", 0.0718, 0.2905, 0.6199], ["O", 0.9746, 0.012, 0.8172], ["O", 0.9864, 0.6467, 0.7119], ["O", 0.808, 0.1894, 0.7968], ["Mg", 0.0932, 0.6914, 0.7811], ["Si", 0.5954, 0.751, 0.6257], ["Mg", 0.5924, 0.5633, 0.3218], ["O", 0.7083, 0.7725, 0.271], ["Si", 0.2161, 0.949, 0.7113], ["Si", 0.9305, 0.9788, 0.8787], ["O", 0.9657, 0.7422, 0.5257], ["O", 0.0569, 0.9217, 0.7313], ["Mg", 0.7947, 0.481, 0.2917], ["Mg", 0.0519, 0.8086, 0.5945], ["Si", 0.647, 0.0945, 0.7746], ["O", 0.9246, 0.3649, 0.558], ["Mg", 0.9383, 0.5533, 0.5422], ["O", 0.9961, 0.5313, 0.3871], ["O", 0.1061, 0.5809, 0.4848], ["O", 0.3849, 0.466, 0.3293], ["O", 0.5585, 0.3345, 0.4753], ["O", 0.8884, 0.0812, 0.9031], ["Si", 0.9904, 0.043, 0.5256], ["O", 0.7076, 0.7917, 0.6704], ["Si", 0.6093, 0.0915, 0.444], ["Mg", 0.9019, 0.8681, 0.2434], ["O", 0.3442, 0.4549, 0.6984], ["Mg", 0.6894, 0.8961, 0.3293], ["O", 0.7807, 0.5977, 0.346], ["Mg", 0.6877, 0.0312, 0.5639], ["O", 0.0004, 0.7836, 0.8189], ["Mg", 0.4755, 0.6739, 0.5355], ["Mg", 0.3142, 0.2589, 0.3583], ["O", 0.8438, 0.4464, 0.4716], ["Si", 0.9265, 0.2995, 0.6143], ["O", 0.2698, 0.5409, 0.5549], ["O", 0.6008, 0.1955, 0.7459], ["Mg", 0.7187, 0.4822, 0.4253], ["Mg", 0.2558, 0.1125, 0.6005], ["O", 0.4446, 0.0448, 0.4513], ["O", 0.0006, 0.5929, 0.2823], ["O", 0.1872, 0.5718, 0.6965], ["O", 0.8151, 0.8034, 0.8783], ["Si", 0.9502, 0.7779, 0.8797], ["O", 0.5934, 0.472, 0.6546], ["O", 0.1317, 0.6823, 0.5756], ["O", 0.67, 0.2238, 0.8897], ["O", 0.2372, 0.7026, 0.8276], ["Si", 0.0044, 0.1596, 0.3177], ["O", 0.9827, 0.4534, 0.7602], ["Si", 0.8732, 0.7511, 0.3723], ["Si", 0.4958, 0.5775, 0.4416], ["Mg", 0.6433, 0.8018, 0.7384], ["O", 0.2992, 0.0663, 0.3721], ["Si", 0.4694, 0.217, 0.763], ["O", 0.6226, 0.9567, 0.429], ["O", 0.9946, 0.3281, 0.4417], ["O", 0.8417, 0.1073, 0.3437], ["Mg", 0.8602, 0.7327, 0.6945], ["H", 0.6345, 0.7409, 0.2458], ["H", 0.1926, 0.6011, 0.2223], ["H", 0.2743, 0.2355, 0.2632], ["H", 0.5298, 0.3564, 0.2618], ["H", 0.2387, 0.7146, 0.864], ["H", 0.8838, 0.5923, 0.9315], ["H", 0.3018, 0.0391, 0.899], ["H", 0.1052, 0.4349, 0.8484]]}, "definitions": "The barrier for holes is the channel's valence edge less the insulator's, and that for electrons is the insulator's conduction edge less the channel's. By our own rule, the glass's valence edge passes over one filled level for every 20 anions, which in oxides usually puts it 0.2 to 0.7 eV under the highest, and with nitrogen can put it further. Its conduction edge passes over up to as many empty levels that are spread over fewer than ten atoms.", "run_times": ["r²SCAN and HSE06 on the channel in our DFT code, 2 runs (3 to 12 atoms): 8 to 30 s each on 16 vCPUs (AMD EPYC, Intel Xeon).", "melt, quench and vibrations of the glass with PET-MAD, 6 runs (120 atoms): 3,242 to 4,259 s each on 4 vCPUs (AMD EPYC).", "r²SCAN relaxation of the glass in our DFT code, 6 runs (120 atoms): 161 to 710 s each on 16 vCPUs (Intel Xeon).", "levels of the glass in our DFT code, once with HSE06 and twice with dielectric-dependent PBE0, 6 runs (120 atoms): 285 to 844 s each on 16 vCPUs (AMD EPYC, Intel Xeon).", "melt and quench of the film with PET-MAD, 16 runs (147 atoms): 1,619 to 2,814 s each on 4 vCPUs (AMD EPYC).", "relaxation of the sheet on the film with PET-MAD and D3, 16 runs (183 atoms): 581 to 711 s each on 4 vCPUs (AMD EPYC).", "r²SCAN+rVV10 relaxation of the stack in our DFT code, 16 runs (183 atoms): 52 to 337 s each on 16 vCPUs (AMD EPYC, Intel Xeon)."]}